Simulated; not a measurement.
{"formula": "Y2Fe14B", "space_group": "P4_2/mnm", "property": "a calculation that gave no result", "of": "relaxed structure and ground state", "method": {"name": "LDA", "program": "dft", "in_general": "The crystal is relaxed with density functional theory in a plane-wave PAW code, using LDA, the local density approximation, with spin. DFT starts from a learned potential's guess (PET-MAD or PET-OMat) where that lies near the starting structure, and from the starting structure too where the guess goes far. A few collinear magnetic orders are tried wherever a moment survives, and the relaxation keeps the starting symmetry unless such an order lowers it. All this is at 0 K, for perfectly ordered crystals, without zero-point energy, spin–orbit coupling, a Hubbard U or long-range dispersion forces."}, "notes": ["Its times may leave out other runs that it had begun."], "structure": {"relaxed_in": null, "starting_structure": "a measured one from the Crystallography Open Database", "before_relaxation": {"space_group": "P4_2/mnm", "cell": {"a": 8.758, "c": 12.005}, "sites": [["Y", "4f", 0.143, 0.143, 0], ["Y", "4g", 0.27, 0.73, 0], ["Fe", "4c", 0, 0.5, 0], ["Fe", "4e", 0, 0, 0.385], ["Fe", "8j", 0.182, 0.182, 0.254], ["Fe", "8j", 0.402, 0.402, 0.295], ["Fe", "16k", 0.037, 0.64, 0.176], ["Fe", "16k", 0.067, 0.724, 0.372], ["B", "4f", 0.377, 0.377, 0]]}}, "notes_on_the_results": {"notes": ["It was stopped before it finished."]}, "run_times": {"this_calculation": ["The learned potential PET-OMat, first guess at the structure, which DFT may not use (68 atoms): 11 s on 4 vCPUs (AMD EPYC).", "LDA single point, 9 runs (68 atoms): from 37 s (75 k-points, light settings) to 2.5 min (75 k-points, spin-polarised, light settings) on 16 vCPUs, summing to 13 min.", "LDA relaxation, with its SCF unconverged (68 atoms, 54 k-points, spin-polarised, 3 steps): 43 min on 16 vCPUs (Intel Xeon).", "LDA relaxation (68 atoms, 54 k-points, spin-polarised, 12 steps): 2.7 h on 32 vCPUs (AMD EPYC).", "LDA single point, with its SCF unconverged, 67 runs (68 atoms, spin-polarised, light settings): from 7.4 min to 7.1 h (both of those: 75 k-points) on 16 vCPUs, summing to 157 h.", "LDA single point, with its SCF unconverged, 2 runs (136 atoms, 32 k-points, spin-polarised, light settings): 49 min to 1.8 h each on 32 vCPUs (AMD EPYC).", "LDA single point, 35 runs (68 atoms, spin-polarised, light settings): from 3.4 min (36 k-points) to 6.3 h (75 k-points) on 16 vCPUs, summing to 47 h.", "LDA single point, 18 runs (68 atoms, spin-polarised, light settings): from 9.7 min to 66 min (both of those: 75 k-points) on 32 vCPUs, summing to 9.2 h.", "LDA single point, out of memory, 13 runs (spin-polarised, light settings): from 1 s (136 atoms, 32 k-points) to 2 s (68 atoms, 75 k-points) on 16 vCPUs, summing to 14 s.", "LDA single point, out of memory, 26 runs (68 atoms, 75 k-points, spin-polarised, light settings): 1 to 2 s each on 32 vCPUs, summing to 31 s.", "Together these used 3756 vCPU-hours."]}}